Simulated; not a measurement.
{"property": "how strain changes a point defect's energies", "host": "fcc Ir", "formula": "Ir", "defect": "Sc on a site of Ir", "symbol": "Sc_Ir", "method": "Plane-wave PAW DFT, in a supercell of 108 sites with 6×6×6 k-points, Methfessel–Paxton smearing of 0.2 eV and the defect's own symmetry, at 0 K and without vibrations, dispersion or spin–orbit coupling. It started on that site and was rattled and relaxed, and no other site was searched. PBEsol relaxed the atoms to 0.005 eV/Å without strain, and to 0.01 at each strain of the series. r²SCAN and RPBE each moved the atoms again, without strain. Each method has its own lattice and elastic constants, and its cutoff's middle is 390 eV in PBEsol, 570 eV in r²SCAN and 390 eV in RPBE. Each relaxed cell was searched for lower electronic states of that symmetry. A strained one starts from the unstrained structure and magnetic order, so another form may come lower under strain. Dipoles come from the stress less the perfect supercell's, averaged over the defect's own symmetry.", "known_error": "On about 4×4×4 k-points the main method (PBEsol, or RPBE in Fe, Co and Ni) missed 63 measured volumes of solutes and vacancies in elemental metals by just over 25% of their mean size on average, with every clear sign right, which narrowly fails a mark that was set beforehand. It was worst in iron and for both vacancies that were checked, whose contractions came out about twice the measured ones. No compound was checked. The series' departures from straight lines depend on the k-mesh, and are unsure.", "definitions": "Strain and stress are positive in tension. The conventional cell's a lies along x and its b in the plane of x and y, and tensors are listed as xx, yy, zz, yz, xz and xy. The elastic dipole is minus the formation energy's slope in the strain, with the atoms' chemical potentials fixed. The relaxation volume is that energy's slope in the pressure, where 1 Å³ is 6.24 meV/GPa. It's the crystal's change of volume at a fixed number of sites. An atom's listed neighbours are only its nearest, and may leave out bonds that are over about a tenth longer. Under biaxial strain the crystal is a film on the named plane with a free face, and under uniaxial stress a bar along the named direction with free sides, both by linear elasticity.", "notes": [], "host_crystal": {"space_group": "Fm-3m", "a_b_c_Å": {"PBEsol": [3.83, 3.83, 3.83], "r²SCAN": [3.845, 3.845, 3.845], "RPBE": [3.886, 3.886, 3.886]}, "volume_per_atom_Å3": {"PBEsol": 14.05, "r²SCAN": 14.21, "RPBE": 14.67}, "bulk_modulus_GPa": {"PBEsol": 387, "r²SCAN": 378, "RPBE": 332}, "elastic_constants_in_PBEsol_GPa": {"C11": 649, "C12": 257, "C44": 286}}, "structure_in_PBEsol": {"point_group_within_0.04_Å": "m-3m", "in_words": "One Sc has 12 Ir at 2.73 Å, and lies on a site of Ir, which in the perfect crystal has 12 neighbours at a mean 2.71 Å.", "nearest_atoms_Å": ["Sc 0.00 0.00 0.00", "Ir 1.93 1.93 0.00", "Ir 1.93 0.00 1.93", "Ir 1.93 0.00 -1.93", "Ir -1.93 1.93 0.00", "Ir -1.93 -1.93 0.00", "Ir 0.00 -1.93 -1.93", "Ir -1.93 0.00 1.93", "Ir 0.00 1.93 1.93", "Ir 0.00 -1.93 1.93", "Ir 1.93 -1.93 0.00", "Ir -1.93 0.00 -1.93", "Ir 0.00 1.93 -1.93"]}, "Bader_charges_and_volumes_in_PBEsol": "Sc +1.48 e and 8.5 Å³", "elastic_dipole_eV": {"PBEsol": [6.5, 6.5, 6.5, 0.0, 0.0, 0.0], "r²SCAN": [7.2, 7.2, 7.2, 0.0, 0.0, 0.0], "RPBE": [6.8, 6.8, 6.8, 0.0, 0.0, 0.0]}, "relaxation_volume_Å3": {"PBEsol": 2.7, "r²SCAN": 3.1, "RPBE": 3.3}, "slopes_of_the_formation_energy": {"meV_per_%_of_biaxial_strain": {"(1 1 1)": {"PBEsol": -97, "r²SCAN": -107, "RPBE": -101}}, "meV_per_%_of_strain_under_uniaxial_stress": {"[1 0 0]": {"PBEsol": -28, "r²SCAN": -32, "RPBE": -30}}}, "agreement_of_the_methods": "Each of the defect's volumes and slopes has 3 methods. Of the 3 that aren't close to zero, they agree on every sign, and their range is a median 11% of the largest size.", "series_in_PBEsol": {"hydrostatic_pressure": {"volume_change_%": [-1.5, 0.0, 1.5], "pressure_GPa": [6.04, 0.0, -5.57], "defect": {"change_in_formation_energy_meV": [95, 0, -100], "mean_distance_from_Sc_to_its_12_nearest_Ir_Å": [2.709, 2.725, 2.741]}}, "biaxial_strain_on_(1 1 1)": {"strain_%": [-2.0, -1.0, 0.0, 1.0, 2.0], "stress_GPa": [-19.63, -9.21, 0.0, 8.11, 15.22], "volume_change_per_unit_strain": 1.49, "defect": {"change_in_formation_energy_meV": [178, 93, 0, -101, -209], "mean_distance_from_Sc_to_its_12_nearest_Ir_Å": [2.693, 2.709, 2.725, 2.741, 2.758]}}, "uniaxial_stress_along_[1 0 0]": {"strain_%": [-1.0, 0.0, 1.0], "stress_GPa": [-5.1, 0.0, 4.96], "volume_change_per_unit_strain": 0.43, "defect": {"change_in_formation_energy_meV": [25, 0, -31], "mean_distance_from_Sc_to_its_12_nearest_Ir_Å": [2.72, 2.725, 2.73]}}}, "run_times": ["PBEsol relaxation, in the DFT code (108 atoms): 78 s on 32 vCPUs (Intel Xeon).", "PBEsol relaxation and search for lower states of the perfect supercell, in the DFT code (108 atoms): 84 s on 32 vCPUs (AMD EPYC).", "PBEsol relaxation and search for lower states, in the DFT code (108 atoms): 349 s on 32 vCPUs (Intel Xeon).", "PBEsol relaxations and searches for lower states under strain of the perfect supercell, in the DFT code, 3 runs (108 atoms): 140 to 717 s each on 32 vCPUs (AMD EPYC).", "PBEsol relaxations and searches for lower states under strain, in the DFT code, 3 runs (108 atoms): 491 to 1,848 s each on 32 vCPUs (AMD EPYC, Intel Xeon).", "r²SCAN relaxation and search for lower states of the perfect supercell, in the DFT code (108 atoms): 157 s on 32 vCPUs (AMD EPYC).", "r²SCAN relaxation and search for lower states, in the DFT code (108 atoms): 627 s on 32 vCPUs (AMD EPYC).", "RPBE relaxation and search for lower states of the perfect supercell, in the DFT code (108 atoms): 80 s on 32 vCPUs (AMD EPYC).", "RPBE relaxation and search for lower states, in the DFT code (108 atoms): 290 s on 32 vCPUs (Intel Xeon)."]}